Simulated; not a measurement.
{"formula": "Mg3ZnO4", "space_group": "Cm", "property": "point defect", "of": {"defect": "Zn vacancy"}, "method": {"name": "r²SCAN supercell at one k-point, searched from several starting structures in PBEsol, corrected for its size, and set against HSE06's band edges", "program": "VASP 6.6.1, with our DFT code for the band edges and the permittivity, and pydefect 0.10.1 for the correction", "known_error": "This sort of defect wasn't checked systematically, but donors' levels deeper than 0.1 eV were 0.4 eV from measured ones on average, and anion vacancies' 0.6 eV, and localised holes were up to 0.8 eV too deep; formation energies were 0.5 eV off for Schottky and Frenkel pairs, nearly all in halides, and a like calculation of neutral oxygen vacancies was 0.8 eV off."}, "notes": ["Charges from +4 to −2 were calculated, in a supercell of 72 atoms whose images lie 9.8 Å apart. There, at one mean-value k-point, away from Γ, VASP relaxed 47 defect structures with PBEsol, and then, with r²SCAN, the best at each charge that the defect held. A relaxation stops, often at its first step in the second functional, once it is predicted to gain under 4 meV more in the first or 8 meV in the second, and that gain is counted. One that runs out of steps may have up to 50 meV left. The size correction (after Kumagai and Oba) uses a static permittivity of 5.9 to 7.2 by axis.", "At a charge of 0 or above, the vacancy's holes can bond the anions around it in many ways. So further starting structures brought those anions together, or moved one towards the empty site. The most promising new structures, if any, were also relaxed in r²SCAN, and count where it finds them clearly lower. A still lower one isn't ruled out.", "The remaining notes are on the crystal's structure and ground state.", "The gap in r²SCAN is typically 20 to 30% too narrow, by our tests."], "caution": "Some of these results are doubtful; see the notes after them.", "structure": {"cell": {"a": 11.656, "b": 3.274, "c": 5.655, "beta": 119}, "sites": [["Mg", "2a", 0, 0, 0], ["Mg", "2a", 0.2488, 0, 0.915], ["Mg", "2a", 0.498, 0, 0.5028], ["Zn", "2a", 0.7461, 0, 0.4172], ["O", "2a", 0.0554, 0, 0.723], ["O", "2a", 0.3032, 0, 0.3046], ["O", "2a", 0.5503, 0, 0.2197], ["O", "2a", 0.8053, 0, 0.8086]], "relaxed_in": "r²SCAN", "starting_structure": "an ordered model of a disordered alloy, made by putting other elements into a structure from the Materials Project or the Crystallography Open Database and relaxing it with the learned potential PET-OMat"}, "values": {"host_band_gap_eV": 4.32, "stable_charges": null, "transition_levels": [{"charges": "0/-1", "above_valence_band_eV": null, "below_conduction_band_eV": null}, {"charges": "-1/-2", "above_valence_band_eV": 2.74, "below_conduction_band_eV": 1.58, "kind": "hole localised at the defect"}], "formation_energy_with_fermi_level_at_valence_band_top_eV": {"+2": 3.64, "+1": 4.27, "0": null, "-1": 5.62, "-2": 8.36}, "formation_energy_with_fermi_level_in_mid_gap_eV": 3.46, "growth_for_these_energies": {"favours_the_defect": "most", "chemical_potentials_from_elements_at_0_K_eV": {"Zn": -2.17}, "in_equilibrium_with": ["the phases into which the crystal would decompose, in its place", "O₂ gas at 1000 K and 1 bar", "solid ZnO from the Materials Project"]}, "opposite_growth": {"chemical_potentials_from_elements_at_0_K_eV": {"Zn": 0.0}, "in_equilibrium_with": ["the phases into which the crystal would decompose, in its place", "elemental Zn"], "adds_to_formation_energy_eV": 2.17}, "unpaired_electrons": {"-1": 1, "-2": 0}, "capture_of_a_carrier": {"charge_before": -1, "captures": "electron", "zero_phonon_line_eV": 1.58, "relaxation_energy_eV": 0.85, "mean_phonon_energy_meV": 61, "huang_rhys_factor": 14.0, "classical_barrier_to_nonradiative_capture_eV": 0.15, "emission_peak_if_radiative_eV": 0.72, "emission_width_at_300_K_eV": 0.59}}, "ground_state": {"method": "r²SCAN", "program": "our DFT code", "energy_above_hull_meV_per_atom": 82, "magnetic_order": "none"}, "notes_on_the_results": {"notes": ["Aligned by the mean electrostatic potential, HSE06's valence-band top lies 0.88 eV below r²SCAN's, and its conduction-band bottom 0.25 eV above r²SCAN's, whose gap is 3.20 eV with the supercell's settings. Unless it is said below, a deep level stays put while those edges move, so its depth changes by that edge's shift.", "The level (0/−1) isn't given: a further hole may well be held like the one before it, but this method can't show how deeply. At the level (−1/−2) the hole is localised on a single O (one with 2 Mg and 1 Zn neighbours). Its energy is taken from the orbital that it empties, in the distorted cell with that orbital filled, since r²SCAN would spread it out, and moves with the valence-band top from r²SCAN to HSE06.", "At a charge of −2, its 4 nearest O (at first 1.99 Å away) move by 0.2 to 0.5 Å outwards. At a charge of +1, with one unpaired electron and 80% of the atoms' spin on two O, one O atom nearby moves 2.6 Å, into the empty site, and then has 1 O at 1.45 Å. At a charge of +2, one O atom nearby moves 2.2 Å, into the empty site, and then has 2 O at 1.50 Å. At a charge of −1 the defect has the localised hole. 76% of its orbital is on one O, with 6% on one Zn nearby. The O's 2 bonds to Mg, of 1.89 to 1.92 Å, lengthen by 0.11 Å, and its bond to Zn, of 1.89 Å, lengthens by 0.06 Å.", "These energies put the crystal 82 meV per atom above its competing phases of other formulas, so it is taken as level with them, which narrows the chemical potentials' range or fixes them.", "At a charge of −1 the defect can capture an electron from the conduction-band bottom, which frees 1.58 eV. The atoms then move, by 1.7 amu^½ Å in mass-weighted distance, and give 0.85 eV to phonons, so the emission peaks at 0.72 eV. Of that relaxation, 0.33 eV is the correction for the cell's size, mostly for the ions' polarisation beyond it. The motion and its forces are only those within the cell. By the forces that set off that motion, the phonons' mean energy is 61 meV, and so the Huang–Rhys factor is 14. That makes the band 0.54 eV wide at half its height in the cold, and 0.59 eV at 300 K. The two states' parabolas cross 0.15 eV up, which is the classical barrier to capture without light. Any error in HSE06's gap passes into these energies. Stiff modes rule the phonons' mean energy, so the Huang–Rhys factor is a lower bound. In our tests in GaN, this method's emission peaks were 0.15 to 0.9 eV too low.", "These further numbers aren't settled. A state at a charge of 0 isn't counted, since this method can't put a further, loosely held hole on the same footing as the trapped first one. If it is counted, then by r²SCAN's own states, at +4, +3, +2, +1, 0, −1 and −2, without the trapped one, the metastable (0/−1) lies 0.60 eV above the valence-band top, and (+1/−1) lies 0.86 eV above the valence-band top. A carrier in a wide orbital is counted from its band edge there, and moves with it from r²SCAN to HSE06. The energy of so spread a hole depends on the cell. At its one k-point, the perfect crystal's highest filled level lies 0.09 eV below the valence-band top.", "By this method a hole also traps itself in the perfect crystal, by 0.32 eV, so no more than the rest of its depth binds it to the defect. Whether a charge more positive than 0 is stable isn't known, since that turns on an energy that this method can't give.", "These numbers aren't settled, and are only for information. The charges that came out stable are +2, +1, −1 and −2. With the Fermi level at the valence-band top, the formation energy came out at 5.50 eV at a charge of +4 and 5.37 eV or less at 0. A bound isn't a run's energy, but that of the next charge with a weakly bound carrier added. Counted from the valence-band top, the runs put the level (+2/+1) at 0.63 eV and the level (+1/−1) at 0.67 eV.", "O₂ is taken as no richer than at 1000 K and 1 bar, and all else is at 0 K. With the Fermi level less than 0.14 eV below the conduction-band bottom its energy is below zero, so it would form until it had pushed the Fermi level back. No growth is in equilibrium with so unstable a crystal. Its own atoms' chemical potentials are on average 0.08 eV higher than those that are used, and one element's may be many times that, which would shift the formation energies, but not the levels.", "The size correction reaches 1.5 eV, so the energy at a charge of −2 is less sure. Only the nearest neighbours are listed, so longer bonds may be left out. HSE06 often makes so wide a gap too narrow, by a few tenths of an eV or, in the widest, by over 2 eV, so levels may lie further from one edge or both than is given, and one just inside the true gap may be missed. The edges' error also passes into the formation energies of charged states, and of those with a shallow or localised carrier.", "The remaining notes are on the crystal's structure and ground state.", "Another structure of this formula, one from the Materials Project in space group Pm-3m, lies 60 meV per atom below the crystal."]}, "run_times": {"this_property": ["Our DFT code, r²SCAN single point (8 atoms, 96 k-points): 5 s on 4 vCPUs (AMD EPYC).", "Our DFT code, HSE06 single point (8 atoms, 48 k-points): 14 s on 16 vCPUs (AMD EPYC).", "Our DFT code, r²SCAN single point with band energies (8 atoms, 225 k-points, bands at 4 k-points): 7 s on 4 vCPUs (AMD EPYC).", "Our DFT code, r²SCAN DFPT Γ-point phonons, permittivity and Born charges with their ground state (8 atoms, 96 k-points, further k-points of its own for the field's response): 18 s on 16 vCPUs (Intel Xeon).", "pydefect, finite-size charge corrections, 49 runs: 2 to 3 s each on 4 vCPUs, summing to 1.8 min.", "Its runs, timed or not, include those on the perfect crystal, and any on an element, but not those behind its hull of competing phases."]}}